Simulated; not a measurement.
{"formula": "NpI2F", "space_group": "R3m", "property": "magnetic ground state among collinear orders", "method": {"name": "r²SCAN+rVV10", "program": "dft", "known_error": "On compounds of Ce, Yb and the actinides in our tests, it told rightly whether a magnet has a net moment or is an antiferromagnet in 29 of 41, and gave moments to 30 of 43 that have no magnetic order."}, "notes": ["The moments are spins alone, and a site's is that within a sphere whose radius is about 0.4 of its atom's shortest bond.", "The values with spin–orbit coupling rest on a further run, with no atom moved and the spins started along c. All the others leave it out. A small change in an actinide's spin doesn't show that the coupling matters little.", "A partly filled 5f shell has several states in r²SCAN, and a calculation can end in one that is up to 0.1 eV per atom above the lowest, with another gap and another ranking of the magnetic orders.", "The moments on neptunium are the spins alone, without the orbital moment, which opposes the spin and is usually as large or larger. The real moments on neptunium, and their order, may be quite different, or they may vanish.", "r²SCAN puts the filled 5f levels of neptunium too high and the empty ones too low, so the real gap may be much wider than r²SCAN's, as it was by 1.5 to 2 eV in our tests of three dioxides.", "With spin–orbit coupling a gap in r²SCAN+rVV10 is usually too narrow, so it needn't be nearer the real one than the gap without."], "caution": "Some of these results are doubtful; see the notes after them.", "values": {"magnetic_order": "antiferromagnetic", "kind_of_order_is_decided_in_this_method": false, "net_moment_μB_per_formula_unit": 0.0, "site_moments_μB": {"Np": [3.53, -3.53]}, "with_spin_orbit": {"sizes_of_spin_moments_μB": {"Np": 3.4}}, "without_it_on_the_same_k_points": {"sizes_of_spin_moments_μB": {"Np": 3.53}}}, "structure": {"cell": {"a": 4.225, "c": 23.441}, "sites": [["Np", "3a", 0, 0, 0], ["I", "3a", 0, 0, 0.2397], ["I", "3a", 0, 0, 0.427], ["F", "3a", 0, 0, 0.6677]], "relaxed_in": "r²SCAN+rVV10", "starting_structure": "a calculated one from the Alexandria database"}, "ground_state": {"method": "r²SCAN+rVV10", "program": "dft", "energy_above_hull_meV_per_atom": 0}, "notes_on_the_results": {"notes": ["The lowest orders lie so close that the rougher and the final runs rank them differently, so the kind of order isn't decided.", "By their coarse meshes of k-points, the list's energies can be several meV off.", "The crystal's relaxation began in space group Cm with 4 atoms in the primitive cell, and ended within 0.03 Å of the higher symmetry of space group R3m.", "Spins are parallel out to 7.32 Å, and opposed in all of the Np–Np pairs at 8.19 Å and in none at 8.45 Å. The spins form alternating (001) layers, 7.8 Å apart.", "This is the lowest state found from ten collinear starts. The list's distances and energies, per Np, are from rougher runs with fewer k-points, on the structure relaxed from parallel spins. With the two compared states relaxed and with the full k-points, this state lies 0.6 meV per Np below parallel spins. The list leaves out further states, from +8.8 up."]}}